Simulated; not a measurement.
{"formula": "Cu2CdSnTe4", "space_group": "I-42m", "property": "band gap under pressure", "method": {"name": "r²SCAN+rVV10, from cells of slightly less and more volume with the shape and atoms relaxed, at 0 K", "program": "dft", "known_error": "In our tests of r²SCAN on nine mostly stiff crystals without moments, the gap's dE/d ln V was on average 1.0 eV from the measured one and its dE/dP 7 meV per GPa, though a soft crystal's error per GPa can be many times that."}, "notes": ["The remaining notes are on the crystal's structure and ground state.", "r²SCAN+rVV10 puts Cu's and Ag's filled d levels too high, so such a compound's gap is typically 0.6 to 1.1 eV too narrow, and can close.", "With spin–orbit coupling a gap in r²SCAN+rVV10 is usually too narrow, so it needn't be nearer the real one than the gap without."], "caution": "Some of these results are doubtful; see the notes after them.", "structure": {"cell": {"a": 6.218, "c": 12.3}, "sites": [["Cu", "4d", 0, 0.5, 0.25], ["Cd", "2a", 0, 0, 0], ["Sn", "2b", 0, 0, 0.5], ["Te", "8i", 0.2479, 0.2479, 0.358]], "relaxed_in": "r²SCAN+rVV10", "starting_structure": "a calculated one from the Materials Project"}, "values": {"gap_slope_with_pressure_meV_per_GPa": null, "gap_slope_with_log_volume_eV": null, "least_direct_gap_slope_with_log_volume_eV": -2.75, "hydrostatic_bulk_modulus_GPa": 51.7}, "ground_state": {"method": "r²SCAN+rVV10", "program": "dft", "energy_above_hull_meV_per_atom": 12, "band_gap_eV": 0.19, "band_gap_with_spin_orbit_eV": 0.0, "magnetic_order": "none"}, "notes_on_the_results": {"notes": ["With 1% less and more volume (steps of 0.01 in ln V), and the shape and atoms relaxed, the pressure changes by +0.53 and −0.51 GPa, which is a bulk modulus of 51.7 GPa. Each 1% of volume changes a by 0.34% and c by 0.31%.", "The r²SCAN+rVV10 gap changes by +17 meV when squeezed and by −28 meV when stretched. Those make no single slope, as the bottom of the conduction bands moves to another k-point when squeezed. The squeezed side alone gives a dE/d ln V of −1.73 eV and the stretched side −2.80, and neither counts as a result.", "The least direct gap changes by +27 meV when squeezed and by −28 meV when stretched, so its dE/d ln V is −2.75 eV and its dE/dP is 53.1 meV per GPa.", "Spin–orbit coupling closes the gap in r²SCAN+rVV10, so these values, which leave it out, may be far off."]}, "run_times": {"this_property": ["r²SCAN+rVV10 relaxation in a fixed cell, 5 runs (8 atoms, 144 k-points): from 11 s (1 step) to 25 s (3 steps) on 16 vCPUs (AMD EPYC), summing to 92 s.", "r²SCAN+rVV10 single point with band energies, 3 runs (8 atoms, 5×5×5 k-mesh, bands at 61 k-points): 61 to 64 s each on 4 vCPUs (Intel Xeon), summing to 3.1 min.", "Together these used 37 vCPU-minutes."]}}